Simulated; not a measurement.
{"formula": "SrB2S4", "space_group": "P2_1/c", "property": "orbital make-up of the electronic states", "method": {"name": "r²SCAN, with Löwdin's projections of the states", "program": "our DFT code", "known_error": "In our tests on 61 crystals, our DFT code and VASP agreed within 0.05 eV on a centre and 1 point on a share nine times in ten, but another choice of orbitals often changes a share by 10 to 60% of itself, and typically moves a centre by 0.1 eV, or by 0.3 for an early metal's d and 0.7 for a metal's p."}, "notes": ["Our DFT code projects the states on free atoms' orbitals, made orthogonal by Löwdin's method, and our own script averages over energy, so counts and shares are approximate.", "A shell's centre is the mean energy of the middle 80% of its filled states, over all its element's atoms, and its marks are the means around their 10% and 90% points. Its count includes its share of the bonds, so a formally empty shell has one too.", "Energies are from the valence-band top, and states are counted down to −17 eV. A shell may have gaps between its marks, so its centre is a mean and needn't be a level. Weight in a distant band can pull a mark far out, and the centre too.", "The shares of the highest filled and the lowest empty state are means over any states that are degenerate with them. Those within 0.3 eV can differ, since a flatter band nearby can outweigh that state.", "The empty d shell of Sr is projected on for the shares, and not for the counts.", "The d shell of Sr is wide enough to take in part of the neighbours' states, so its weight in the filled states can be too high.", "The remaining notes are on the crystal's structure and ground state.", "The gap in r²SCAN is typically 20 to 30% too narrow, by our tests."], "caution": "Some of these results are doubtful; see the notes after them.", "structure": {"cell": {"a": 6.513, "b": 14.203, "c": 6.12, "beta": 109.98}, "sites": [["Sr", "4e", 0.1894, 0.1034, 0.3044], ["B", "4e", 0.2706, 0.7278, 0.8203], ["B", "4e", 0.4653, 0.5839, 0.5689], ["S", "4e", 0.0855, 0.7389, 0.0064], ["S", "4e", 0.2674, 0.0077, 0.8564], ["S", "4e", 0.3703, 0.5997, 0.83], ["S", "4e", 0.4728, 0.1958, 0.0608]], "relaxed_in": "r²SCAN", "starting_structure": "a measured one from the Crystallography Open Database"}, "values": {"filled_shells": {"B 2p": {"electrons_per_atom": 2.3, "centre_eV": null, "lower_mark_eV": null, "upper_mark_eV": -2.3}, "S 3p": {"electrons_per_atom": 4.6, "centre_eV": -2.79, "lower_mark_eV": -6.4, "upper_mark_eV": -0.6}}, "shares_within_0.3_eV_of_the_valence_band_top_percent": {"S 3p": 93, "Sr 4d": 4, "B 2p": 1, "the rest": 2}, "shares_within_0.3_eV_of_the_conduction_band_bottom_percent": {"Sr 4d": 24, "B 2p": 19, "S 3p": 17, "the rest": 40}, "shares_of_the_highest_filled_state_percent": {"S 3p": 94, "Sr 4d": 3, "B 2p": 1, "the rest": 1}, "shares_of_the_lowest_empty_state_percent": {"Sr 4d": 32, "S 3p": 18, "B 2p": 9, "the rest": 41}}, "ground_state": {"method": "r²SCAN", "program": "our DFT code", "energy_above_hull_meV_per_atom": 0, "magnetic_order": "none"}, "notes_on_the_results": {"notes": ["Part of B 2p lies far down, among the s bands, which pull its lower mark down to −13.2 eV, and can pull its centre too, which comes out at −6.66 eV, so neither is given as a value.", "The rest of the states lies in shells that aren't named, such as most elements' outer s, or in no orbital, as between the atoms. At the conduction-band bottom it is so large that the named shells are a poor description. Most metals' empty p shells aren't projected on, so their neighbours' counts and shares take in part of that weight."]}, "run_times": {"this_property": ["Our DFT code, r²SCAN single point with density of states, 2 runs (28 atoms, 60 k-points, 360-point k-mesh for the density of states): 68 to 84 s each on 16 vCPUs.", "Of these, the runs added for the analysis of the shells used 22 vCPU-minutes.", "Of these, the runs added for the analysis of the band edges used 18 vCPU-minutes."]}}